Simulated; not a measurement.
{"formula": "Sr3Pd8Cu", "space_group": "R3m", "property": "relaxed structure and formation energy", "method": {"name": "r²SCAN", "program": "dft", "known_error": "On alloys and other crystals with few anions or none in our tests, it missed measured formation enthalpies by 0.05 eV per atom and volumes by 1.5% on average. Its competing phases and elements may have used any of our builds. Put on one zero, their energies agreed within 0.13 meV per atom in nine of ten, but about one magnetic run in fifty ended in another state."}, "notes": ["A learned potential took the relaxation's first steps, and DFT finished it. No distortion of lower symmetry was looked for, except any that an order of spins or orbitals brings, so the crystal may be unstable against one.", "The hull is built from a list of measured and predicted phases of these elements, in the same method. Most of those were relaxed by a learned potential and then loosely by DFT, which in a few left the potential's cell as it was.", "In our tests the cohesive energies of 22 transition metals missed by 0.4 eV per atom on average, and a compound carries its elements' errors in proportion.", "The states at the Fermi level are averaged over about 0.1 eV.", "A label such as Sr1 counts that element's sites, in the structure's order.", "The formation energy is relative to fcc Sr (ferromagnetic in r²SCAN, unlike the real metal; the moments lower that metal by about 8 meV per Sr atom), fcc Pd (ferromagnetic in r²SCAN, unlike the real metal; the moments lower that metal by about 10 meV per Pd atom) and fcc Cu.", "Our list of phases has no other structure of this formula, so none was compared."], "values": {"formation_energy_eV_per_atom": -0.453, "energy_above_hull_meV_per_atom": 83, "cohesive_energy_eV_per_atom": 3.96, "band_gap_eV": 0.0, "states_at_fermi_level_per_eV_per_atom": 0.51, "unenhanced_sommerfeld_coefficient_mJ_per_K2_per_mol_of_atoms": 1.21, "density_g_per_cm3": 8.44, "volume_Å3_per_atom": 19.31, "magnetic_order": "none", "dimensions_of_bonding": 3, "is_polar": true, "nearest_neighbours_Å": {"Pd–Cu": 2.66, "Pd–Pd": 2.69, "Sr–Pd": 3.04}, "neighbours": {"Sr1": "12 Pd (3 at 3.04, 3 at 3.20 and 6 at 3.27 Å), 3 Cu at 3.19 Å and 1 Sr at 3.46 Å", "Sr2": "12 Pd (9 at 3.22 and 3 at 3.23 Å) and 4 Sr (1 at 3.46 and 3 at 3.50 Å)", "Sr3": "12 Pd (6 at 3.05, 3 at 3.30 and 3 at 3.54 Å), 3 Sr at 3.50 Å and 1 Cu at 3.57 Å", "Pd1": "6 Pd (3 at 2.69 and 3 at 2.71 Å), 3 Cu at 3.17 Å and 3 Sr at 3.20 Å", "Pd2": "6 Pd at 2.75 Å and 6 Sr (3 at 3.22 and 3 at 3.30 Å) [icosahedron]", "Pd3": "1 Cu at 2.66 Å, 6 Pd (1 at 2.71, 2 at 2.74 and 3 at 2.75 Å) and 5 Sr (2 at 3.22, 2 at 3.27 and 1 at 3.54 Å) [icosahedron]", "Pd4": "6 Pd (1 at 2.69, 2 at 2.74 and 3 at 2.75 Å) and 4 Sr (1 at 3.04, 2 at 3.05 and 1 at 3.23 Å)", "Cu": "12 Pd (3 at 2.66, 3 at 3.17 and 6 at 3.54 Å) and 4 Sr (3 at 3.19 and 1 at 3.57 Å)"}, "lowest_mixture_of_other_formulas": [{"formula": "SrPd3", "space_group": "R-3m", "share_of_atoms": 0.5, "formation_energy_eV_per_atom": -0.54, "structure_is_from": "Alexandria"}, {"formula": "Sr3Pd7Cu2", "space_group": "R-3m", "share_of_atoms": 0.5, "formation_energy_eV_per_atom": -0.534, "structure_is_from": "Alexandria"}], "energy_above_that_mixture_meV_per_atom": 83}, "structure": {"cell": {"a": 5.49, "c": 26.629}, "sites": [["Sr", "3a", 0, 0, 0], ["Sr", "3a", 0, 0, 0.1301], ["Sr", "3a", 0, 0, 0.5192], ["Pd", "3a", 0, 0, 0.3174], ["Pd", "3a", 0, 0, 0.8181], ["Pd", "9b", 0.1666, 0.8334, 0.4002], ["Pd", "9b", 0.1667, 0.8333, 0.9026], ["Cu", "3a", 0, 0, 0.6533]], "relaxed_in": "r²SCAN", "before_relaxation": {"source": "a calculated one from the Alexandria database", "space_group": "R3m", "cell": {"a": 5.549, "c": 26.974}, "sites": [["Sr", "3a", 0, 0, 0], ["Sr", "3a", 0, 0, 0.1302], ["Sr", "3a", 0, 0, 0.5191], ["Pd", "3a", 0, 0, 0.3175], ["Pd", "3a", 0, 0, 0.8182], ["Pd", "9b", 0.1667, 0.8333, 0.4003], ["Pd", "9b", 0.1667, 0.8333, 0.9025], ["Cu", "3a", 0, 0, 0.6523]]}}, "notes_on_the_results": {"notes": ["No lower state came from starting with parallel spins."]}, "run_times": {"relaxation_and_ground_state": ["The learned potential PET-MAD, first guess at the structure, which DFT may not use (12 atoms): 11 s on 4 vCPUs (Intel Xeon).", "r²SCAN single point, 5 runs (12 atoms): from 13 s (196 k-points, light settings) to 81 s (196 k-points, spin-polarised, light settings) on 4 vCPUs, summing to 3.7 min.", "r²SCAN relaxation (12 atoms, 196 k-points, 5 steps): 10 s on 16 vCPUs (AMD EPYC).", "r²SCAN single point with band energies (12 atoms, 196 k-points, bands at 98 k-points): 13 s on 16 vCPUs (AMD EPYC).", "Together these used 22 vCPU-minutes."]}}